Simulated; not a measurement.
{"material": "amorphous SiO₂/largely crystalline HfO₂ with an oxide layer of 50% Ca and 50% Na", "family": "dipole layers between amorphous silica and largely crystalline hafnia", "design": {"dopant": "Na", "codopant": "Ca", "share": 50}, "added_cations_1e14_per_cm2": {"Ca": 3.63, "Na": 3.63}, "method": "Learned potentials made this structure. NEP89 quenched the two films, and PET-MAD relaxed them, and then, with every mass set to 25 u, melted the middle of the stack at 5000 K, held it at 3200 K for 4.5 ps, cooled it to 1400 K in 9 ps and then to 100 K, and relaxed it. r²SCAN at 500 eV (PAW, Γ point, dipole correction) then relaxed it for up to 12 steps, towards 0.12 eV/Å. Atoms tagged 0 stayed where the potentials put them, and those tagged 2 moved as one body. The undoped stacks' and crystalline oxides' values were calculated beforehand in the DFT code, with the same PAW files. A threshold shift is the vacuum step of a blank, which is the same stack with a layer of HfO₂, less this stack's.", "check_against_measurements": "This method missed its check: for six elements, differences between mean shifts were 0.32 V off, where 0.25 was allowed and predicting no change gives 0.44. That supports a large change's direction, and not its size. The other quantities are unchecked. No measured shift was compared for Ca. No measured shift was compared for Na.", "limits": "There is no silicon channel, gate metal or fixed charge, and the layer was put at the interface by hand. The potentials have no explicit long-range electrostatics. PET-MAD's energies favour large dipoles more than r²SCAN's do, so it probably exaggerates differences between layers. The slab's free faces can set its gap. The melt's height is fixed by an assumed volume for each oxide, which the added thickness mostly repeats.", "note": "This is one small glass. Its step scatters from glass to glass by 0.6 to 1.2 V, depending on the layer, so only the mean of many is a prediction. A state's shares are as the DFT code divides it among the atoms, and another division would give other shares.", "zero_of_the_shifts": "The blank only adds HfO₂ to HfO₂, which should shift nothing, yet its vacuum step lies 0.26 ± 0.05 V from that of the stack with no layer, for an unknown cause. So the zero of these shifts is unsure by about that much, and those from the blank were mostly more negative than the measured ones.", "threshold_shift_of_all_cells_V": {"mean": -1.185, "standard_error": 0.087, "cells": 128, "mean_from_the_stack_with_no_layer": -0.92}, "r2SCAN": {"vacuum_step_hafnia_less_silica_eV": -1.791, "slab_gap_eV": 3.134, "highest_filled_state_shares": {"Si": 0.04, "O": 0.93, "Hf": 0.0, "Ca": 0.01, "Na": 0.02}, "lowest_empty_state_shares": {"Si": 0.0, "O": 0.39, "Hf": 0.61, "Ca": 0.0, "Na": 0.0}, "threshold_shift_V": -0.05, "largest_force_left_eV_per_angstrom": 0.118, "dopants": {"Ca": {"effective_coordination_number": 4.91, "oxygen_bond_angstrom": 2.339, "share_of_its_oxygens_on_Si": 0.78, "share_of_its_oxygens_on_Hf": 0.39}, "Na": {"effective_coordination_number": 4.11, "oxygen_bond_angstrom": 2.383, "share_of_its_oxygens_on_Si": 0.79, "share_of_its_oxygens_on_Hf": 0.32}}, "Si_O_Si_bridges": 43, "oxygens_on_one_Si": 11, "O_O_bonds": 0}, "structure_from_the_learned_potentials": {"cell_angstrom": [10.5, 10.5, 28.0], "elements": "Si O O O O Si Si O O O Si O Si O O Si Si O Si Si O O O O O O O Si O O Si O O O O O O O Si O Si Si O O Si O Si O O O O Si O O O O Si O O O Si O O Si O O Si O O Si Si Si O O O O Hf O O Hf Hf O O O O O Hf O O O O O Hf O O O Hf O O O O O O Hf O O Hf Hf Hf O O O O O Hf O O Hf Hf Hf O O Hf O O Hf O O O O Hf Hf O O Hf O Hf O Hf Hf O Hf Hf O O Ca O Na Na O Ca O O Na Na Ca Ca O", "tags": "11111010010010001101010101001101001111001001101010010010000111100101101111211121121112111212112221221111212212122111111222222121212211222212222211111111111111", "positions_angstrom": [[6.747, 5.101, 11.342], [6.794, 6.658, 10.96], [2.653, 10.46, 14.153], [7.403, 0.598, 13.186], [5.243, 10.071, 14.086], [1.683, 9.349, 5.823], [9.211, 6.837, 9.54], [3.358, 4.165, 8.419], [4.925, 0.256, 5.581], [8.531, 8.144, 10.18], [9.61, 0.079, 6.008], [5.833, 0.377, 8.048], [3.884, 1.693, 11.307], [0.012, 7.313, 8.7], [5.95, 8.423, 5.252], [5.747, 9.278, 8.318], [8.349, 2.962, 9.784], [3.585, 2.908, 12.354], [7.364, 8.308, 6.096], [6.831, 4.487, 14.234], [2.105, 6.207, 7.667], [9.86, 3.458, 9.896], [8.967, 1.576, 5.83], [3.649, 8.355, 12.748], [4.511, 8.769, 7.372], [5.702, 8.642, 9.818], [7.072, 8.589, 7.679], [4.584, 9.181, 5.778], [8.098, 1.982, 11.086], [2.893, 0.503, 11.712], [1.116, 0.447, 8.128], [5.477, 1.348, 11.485], [8.209, 4.13, 6.52], [3.106, 8.949, 5.1], [7.48, 9.22, 15.208], [0.233, 4.098, 12.357], [7.262, 4.165, 10.088], [7.376, 10.079, 10.775], [8.014, 2.541, 6.752], [8.266, 6.064, 8.42], [6.796, 9.662, 13.821], [0.682, 6.831, 7.295], [0.907, 7.991, 6.217], [0.973, 9.333, 12.282], [7.045, 8.391, 10.934], [1.533, 2.036, 8.113], [7.01, 0.88, 11.601], [8.243, 2.182, 8.324], [1.494, 4.925, 10.004], [2.145, 10.183, 7.135], [6.48, 2.259, 6.344], [1.647, 0.162, 12.848], [10.131, 0.107, 7.565], [10.202, 5.732, 6.639], [7.436, 3.274, 15.144], [7.892, 6.78, 5.926], [8.597, 5.654, 6.87], [3.987, 2.076, 7.153], [8.492, 9.428, 5.688], [9.66, 5.878, 10.743], [0.159, 4.56, 10.843], [3.517, 6.606, 9.733], [5.167, 4.781, 11.499], [5.31, 1.259, 6.785], [0.48, 10.253, 5.129], [3.657, 2.02, 9.755], [3.064, 2.584, 8.352], [1.28, 10.259, 9.541], [0.708, 1.412, 13.194], [2.675, 5.5, 8.986], [4.2, 4.408, 12.754], [3.786, 9.278, 14.01], [8.674, 3.069, 17.856], [3.599, 8.491, 15.44], [2.022, 9.209, 21.086], [9.128, 0.1, 17.158], [7.278, 9.359, 17.44], [5.69, 8.113, 17.244], [9.021, 9.209, 21.084], [3.933, 9.203, 17.213], [1.99, 6.377, 18.816], [3.772, 8.883, 22.899], [1.977, 4.996, 17.336], [8.83, 8.081, 17.185], [0.259, 0.036, 19.292], [2.018, 1.236, 20.884], [0.06, 4.064, 17.244], [3.808, 5.308, 19.283], [3.522, 7.703, 18.48], [5.521, 3.958, 21.085], [9.073, 5.516, 17.095], [9.022, 3.961, 21.088], [5.534, 6.705, 18.726], [3.832, 10.451, 19.219], [3.771, 1.19, 22.839], [0.27, 6.442, 22.849], [3.773, 10.322, 21.368], [0.329, 8.176, 15.413], [7.272, 6.441, 22.844], [2.023, 3.961, 21.083], [0.17, 5.301, 19.259], [7.283, 0.372, 19.073], [5.871, 2.943, 17.662], [5.37, 1.361, 18.746], [0.274, 3.631, 22.898], [7.293, 7.982, 19.092], [5.521, 7.737, 22.475], [0.27, 10.324, 21.369], [7.265, 4.381, 17.017], [7.27, 3.631, 22.9], [2.025, 10.166, 17.268], [0.271, 8.885, 22.898], [9.019, 1.237, 20.888], [2.987, 5.217, 13.311], [3.874, 3.976, 17.383], [6.997, 8.517, 12.646], [5.29, 4.099, 13.962], [9.217, 1.342, 18.701], [8.987, 6.743, 18.755], [9.021, 7.737, 22.475], [9.023, 6.488, 20.89], [3.773, 6.441, 22.847], [5.521, 2.486, 22.474], [5.519, 1.236, 20.888], [0.271, 1.191, 22.841], [2.028, 1.039, 18.773], [7.27, 8.882, 22.899], [0.032, 3.6, 15.404], [5.519, 6.484, 20.891], [0.493, 7.735, 18.459], [9.022, 2.486, 22.474], [2.021, 7.738, 22.478], [3.543, 2.433, 18.689], [7.28, 5.393, 19.065], [0.272, 5.076, 21.375], [5.522, 9.208, 21.082], [3.772, 5.075, 21.373], [7.272, 1.19, 22.845], [0.184, 9.14, 17.016], [7.272, 5.073, 21.373], [2.02, 6.488, 20.894], [2.022, 2.486, 22.47], [7.273, 10.324, 21.371], [3.771, 3.632, 22.898], [7.53, 4.673, 12.743], [1.849, 3.326, 14.047], [5.456, 0.152, 17.133], [1.946, 7.174, 13.863], [5.176, 1.832, 15.045], [7.148, 5.715, 15.219], [2.642, 8.673, 10.729], [5.409, 5.377, 17.198], [0.592, 2.357, 18.256], [5.56, 6.34, 9.0], [9.916, 9.952, 10.692], [9.391, 2.659, 13.559], [8.795, 7.263, 15.06], [3.382, 3.049, 15.827]]}, "structure_after_r2SCAN": {"cell_angstrom": [10.5, 10.5, 28.0], "elements": "Si O O O O Si Si O O O Si O Si O O Si Si O Si Si O O O O O O O Si O O Si O O O O O O O Si O Si Si O O Si O Si O O O O Si O O O O Si O O O Si O O Si O O Si O O Si Si Si O O O O Hf O O Hf Hf O O O O O Hf O O O O O Hf O O O Hf O O O O O O Hf O O Hf Hf Hf O O O O O Hf O O Hf Hf Hf O O Hf O O Hf O O O O Hf Hf O O Hf O Hf O Hf Hf O Hf Hf O O Ca O Na Na O Ca O O Na Na Ca Ca O", "tags": "11111010010010001101010101001101001111001001101010010010000111100101101111211121121112111212112221221111212212122111111222222121212211222212222211111111111111", "positions_angstrom": [[6.653, 5.061, 11.174], [6.74, 6.6, 10.759], [2.674, 10.189, 13.986], [7.442, 0.449, 13.086], [5.263, 9.884, 13.894], [1.683, 9.349, 5.823], [9.22, 6.811, 9.532], [3.358, 4.165, 8.419], [4.925, 0.256, 5.581], [8.522, 8.114, 10.142], [9.61, 0.079, 6.008], [5.833, 0.377, 8.048], [3.914, 1.609, 11.237], [0.012, 7.313, 8.7], [5.95, 8.423, 5.252], [5.747, 9.278, 8.318], [8.337, 2.95, 9.755], [3.569, 2.819, 12.257], [7.364, 8.308, 6.096], [6.834, 4.339, 14.018], [2.105, 6.207, 7.667], [9.831, 3.493, 9.846], [8.967, 1.576, 5.83], [3.748, 8.192, 12.459], [4.511, 8.769, 7.372], [5.637, 8.616, 9.788], [7.072, 8.589, 7.679], [4.584, 9.181, 5.778], [8.111, 1.95, 11.058], [2.982, 0.369, 11.606], [1.116, 0.447, 8.128], [5.512, 1.33, 11.466], [8.209, 4.13, 6.52], [3.106, 8.949, 5.1], [7.504, 8.976, 15.003], [0.199, 3.992, 12.301], [7.191, 4.096, 9.961], [7.339, 10.033, 10.658], [8.014, 2.541, 6.752], [8.266, 6.064, 8.42], [6.816, 9.5, 13.659], [0.682, 6.831, 7.295], [0.907, 7.991, 6.217], [1.054, 9.123, 12.095], [7.013, 8.325, 10.815], [1.533, 2.036, 8.113], [7.028, 0.816, 11.518], [8.243, 2.182, 8.324], [1.497, 4.926, 10.008], [2.145, 10.183, 7.135], [6.48, 2.259, 6.344], [1.701, -0.042, 12.674], [10.131, 0.107, 7.565], [10.202, 5.732, 6.639], [7.424, 3.029, 14.806], [7.892, 6.78, 5.926], [8.597, 5.654, 6.87], [3.987, 2.076, 7.153], [8.492, 9.428, 5.688], [9.678, 5.885, 10.763], [0.149, 4.543, 10.818], [3.56, 6.587, 9.691], [5.084, 4.73, 11.36], [5.31, 1.259, 6.785], [0.48, 10.253, 5.129], [3.704, 1.968, 9.702], [3.064, 2.584, 8.352], [1.291, 10.271, 9.536], [0.741, 1.199, 12.982], [2.675, 5.5, 8.986], [4.156, 4.337, 12.635], [3.832, 9.042, 13.768], [8.699, 2.666, 17.571], [3.671, 8.157, 15.134], [2.061, 8.79, 20.754], [9.171, -0.272, 16.848], [7.313, 8.973, 17.16], [5.722, 7.738, 16.961], [9.059, 8.79, 20.753], [3.975, 8.82, 16.928], [2.035, 5.972, 18.49], [3.811, 8.464, 22.567], [2.011, 4.591, 17.026], [8.87, 7.697, 16.855], [0.293, -0.397, 18.966], [2.056, 0.817, 20.553], [0.093, 3.66, 17.004], [3.84, 4.89, 18.964], [3.559, 7.294, 18.172], [5.56, 3.538, 20.753], [9.137, 5.114, 16.828], [9.061, 3.542, 20.756], [5.559, 6.309, 18.404], [3.868, 10.042, 18.901], [3.81, 0.771, 22.507], [0.309, 6.023, 22.518], [3.812, 9.902, 21.036], [0.333, 7.91, 15.046], [7.31, 6.022, 22.512], [2.061, 3.541, 20.751], [0.225, 4.893, 18.957], [7.318, -0.037, 18.77], [5.91, 2.559, 17.357], [5.402, 0.972, 18.416], [0.313, 3.212, 22.566], [7.344, 7.562, 18.781], [5.56, 7.317, 22.143], [0.309, 9.904, 21.037], [7.311, 4.014, 16.761], [7.309, 3.212, 22.568], [2.059, 9.758, 16.96], [0.309, 8.465, 22.566], [9.058, 0.818, 20.556], [2.92, 5.109, 13.184], [3.914, 3.586, 17.061], [7.027, 8.367, 12.502], [5.269, 4.042, 13.811], [9.255, 0.942, 18.39], [9.05, 6.359, 18.425], [9.059, 7.318, 22.144], [9.061, 6.069, 20.559], [3.811, 6.021, 22.515], [5.559, 2.066, 22.142], [5.558, 0.817, 20.556], [0.31, 0.771, 22.509], [2.056, 0.624, 18.448], [7.308, 8.463, 22.567], [0.018, 3.173, 15.192], [5.558, 6.065, 20.559], [0.539, 7.31, 18.097], [9.06, 2.066, 22.142], [2.059, 7.319, 22.147], [3.568, 2.01, 18.331], [7.316, 4.981, 18.757], [0.31, 4.656, 21.044], [5.561, 8.788, 20.751], [3.811, 4.655, 21.042], [7.311, 0.77, 22.514], [0.206, 8.774, 16.699], [7.311, 4.654, 21.041], [2.059, 6.069, 20.562], [2.06, 2.066, 22.139], [7.311, 9.904, 21.04], [3.81, 3.212, 22.567], [7.48, 4.646, 12.54], [1.828, 3.159, 13.85], [5.484, -0.228, 16.828], [1.888, 7.077, 13.446], [5.234, 1.61, 14.674], [7.234, 5.482, 15.066], [2.728, 8.619, 10.5], [5.439, 4.996, 16.893], [0.614, 1.945, 17.996], [5.539, 6.326, 8.774], [9.936, 9.86, 10.62], [9.391, 2.384, 13.371], [8.813, 7.031, 14.653], [3.427, 2.688, 15.5]]}, "run_times": ["melt and quench of 2 cells with the learned potential PET-MAD, 64 runs (158 atoms): 2,185 to 5,118 s each on 4 vCPUs (AMD EPYC, Intel Xeon).", "r²SCAN relaxation, 128 runs (158 atoms): 114 to 1,376 s each on 16 vCPUs (AMD EPYC, Intel Xeon).", "HSE06 single point, 4 runs (158 atoms): 381 to 628 s each on 16 vCPUs (AMD EPYC)."]}